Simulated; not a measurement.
{"property": "XPS core-level shifts at a defect", "host": "4H-SiC", "formula": "SiC", "space_group": "P6_3mc", "defect": "an interstitial B", "symbol": "B_i(+1)", "charge": 1, "series": ["Core-level shifts of B in 4H-SiC", "Core-level shifts of the host's atoms around an interstitial guest in 4H-SiC"], "method": "Every value is calculated by DFT, and not measured, in the plane-wave PAW program VASP 6.6.1. The cell has 160 sites, on a lattice from r²SCAN in our DFT code, with one mean-value k-point, a cutoff of 410 eV and the PAW files B_GW, C and Si_GW. The start is the lowest state of this charge in an earlier search of many sites, shapes and spins, in r²SCAN and HSE06. Its relaxation is in the meta-GGA r²SCAN, as a closed shell. That state's bonds, charges and core levels are used to choose at most three atoms, within 5.5 Å of the defect. On that structure, r²SCAN, the screened hybrid HSE06 and the GGA PBEsol give each one's binding energy as the difference of two total energies (ΔSCF), without and with a whole core hole. Its electron leaves the cell, the valence electrons relax, and the atoms and the other core electrons are held. The hole has no spin, and there is no spin–orbit coupling. Such an energy holds a constant of the PAW file, so only its shift is given, from a reference in the same supercell. Our own code aligns each cell with the perfect one by its far atoms' core levels, and takes out the potential of a charged defect's images, as Kumagai and Oba's point charges (Phys. Rev. B 89, 195205) in the crystal's calculated static permittivity. Bader charges are from critic2, with the smooth valence density summed in the whole density's basins, so they can differ from all-electron ones. The warm-ups start from neutral atoms' density, which in a charged cell draws a harmless warning from VASP's mixer (BRMIX).", "definitions": "A positive shift is to a higher binding energy. It's that between two peaks of one sample, with one Fermi level, in the limit of few defects. A defect that moves the Fermi level also moves all the peaks together, which isn't counted. A charged defect's own potential is counted, with no screening by free carriers or by a nearby defect of the other sign. The initial-state part is from the Kohn–Sham core level in the ground state, and the screening part is the rest, which is negative where the electrons screen the hole better than at the reference. The final state is the one that an SCF with a closed shell reached, and there are no satellites, widths or intensities. Few atoms lie beside a dilute defect, so a shift doesn't show that its peak could be seen. A small v is a vacancy.", "lab_check": "This method missed its lab check, whose mark was a mean miss of 25%. On 36 shifts of a host's atom with one or two known bonds changed, r²SCAN's mean miss was 0.63 eV, or 56% of the measured shifts' mean size (59% in HSE06 and 52% in PBEsol). Of the 34 that were measured at 0.3 eV or more, it gave 33 the right sign and 1 almost no shift, but it gave the smaller shift of Si–H in silicon the wrong sign. All are lines of O, C, Si, Ge or As, so no metal's line was checked, and none was measured at a lone defect in a bulk crystal. They are of the same bond at a surface, at an interface or in a film, where its strain, screening and charge differ. Our shift was too large in 13 of the 14 where our defect was charged (mostly O–H), and too small in 15 of the 22 where it was neutral. On 6 shifts between two forms of a guest, mostly in heavily doped or implanted samples, r²SCAN's mean miss was 2.55 eV (89%), with every sign right. Most of that miss is from two shifts in SiO₂ between forms of opposite charge, which it made about 2.5 times too large.", "known_error": "In our tests in r²SCAN, a cell about twice as large moved 35 shifts at 16 charged defects by a mean 0.02 eV (1.5% of their mean size) and at most 0.08, and 12 shifts at 6 neutral ones by a mean 0.04 eV (6%) and at most 0.15, at a deep defect in silicon. A cutoff of 600 eV with harder PAW files for the light elements moved 20 shifts by a mean 0.01 eV (0.7%). Like atoms' core levels in the perfect cells differ by up to 0.04 eV, and mostly by under 0.01, so a shift of under 0.1 eV means little. Searching 47 defects again, with three times the random moves, found a state that was over 0.1 eV lower at 5 of their 154 stable charges (3%), all in oxides.", "notes": ["In our test on one pair of gas molecules, the frozen core of this PAW file for B made the B 1s shift 7% larger than all-electron ΔSCF's in PySCF.", "In our tests on a few gas molecules, the frozen core of this PAW file for Si made Si 2p shifts about 10% larger than all-electron ΔSCF's in PySCF with bonds to F or Cl, and about 20% with bonds to O."], "lines": [{"line": "B 1s", "atom": "B1", "which": "the defect's own B", "neighbours_in_r²SCAN": "3 C at 1.74 Å and 6 Si at 2.21 to 2.27 Å", "Bader_charge_in_r²SCAN_e": 0.7, "against": "the line of B_Si(-1) in the same crystal", "shift_eV": {"r²SCAN": 1.59, "HSE06": 1.62, "PBEsol": 1.59}, "agreement_between_methods": "The three methods agree on the sign. They span 0.03 eV, or 2% of their mean size.", "parts_in_r²SCAN_eV": {"initial_state": 1.84, "screening": -0.25}, "alignment_and_images_included_in_r²SCAN_eV": 0.79, "reference_sites_in_r²SCAN": [{"neighbours": "4 C at 1.77 to 1.78 Å", "Bader_charge_e": 1.7}]}, {"line": "C 1s", "atom": "C2", "which": "the C whose bonds the defect changes most, or one of several such, which is on or near a site of its own, 1.7 Å from the nearest part of the defect", "neighbours_in_r²SCAN": "1 B at 1.74 Å and 4 Si at 1.93 to 1.97 Å", "Bader_charge_in_r²SCAN_e": -2.77, "against": "the line of C on the same kind of site in the perfect crystal", "shift_eV": {"r²SCAN": 1.42, "HSE06": 1.41, "PBEsol": 1.38}, "shift_from_the_mean_line_of_all_its_sites_eV": {"r²SCAN": 1.39, "HSE06": 1.38, "PBEsol": 1.35}, "agreement_between_methods": "The three methods agree on the sign. They span 0.04 eV, or 3% of their mean size.", "parts_in_r²SCAN_eV": {"initial_state": 1.56, "screening": -0.14}, "alignment_and_images_included_in_r²SCAN_eV": 0.38, "reference_sites_in_r²SCAN": [{"is_this_atom's": true, "share": 0.5, "neighbours": "4 Si at 1.88 to 1.90 Å", "Bader_charge_e": -2.73, "shift_from_the_mean_eV": -0.03}, {"share": 0.5, "neighbours": "4 Si at 1.89 Å", "Bader_charge_e": -2.73, "shift_from_the_mean_eV": 0.03}]}, {"line": "Si 2p", "atom": "Si5", "which": "the Si whose bonds the defect changes most, or one of several such, which is on or near a site of its own, 2.2 Å from the nearest part of the defect", "neighbours_in_r²SCAN": "4 C at 1.84 to 1.94 Å and 1 B at 2.21 Å", "Bader_charge_in_r²SCAN_e": 2.74, "against": "the line of Si on the same kind of site in the perfect crystal", "shift_eV": {"r²SCAN": 1.03, "HSE06": 1.05, "PBEsol": 0.99}, "shift_from_the_mean_line_of_all_its_sites_eV": {"r²SCAN": 1.01, "HSE06": 1.03, "PBEsol": 0.97}, "agreement_between_methods": "The three methods agree on the sign. They span 0.06 eV, or 6% of their mean size.", "parts_in_r²SCAN_eV": {"initial_state": 1.07, "screening": -0.04}, "alignment_and_images_included_in_r²SCAN_eV": 0.37, "reference_sites_in_r²SCAN": [{"is_this_atom's": true, "share": 0.5, "neighbours": "4 C at 1.88 to 1.89 Å", "Bader_charge_e": 2.74, "shift_from_the_mean_eV": -0.02}, {"share": 0.5, "neighbours": "4 C at 1.89 to 1.90 Å", "Bader_charge_e": 2.73, "shift_from_the_mean_eV": 0.02}]}], "structure_in_r²SCAN": {"shape": "One B lies between the sites, with 3 C at 1.74 Å and 6 Si at 2.21 to 2.27 Å.", "largest_force_eV_per_Å": 0.01, "triplet_above_the_closed_shell_at_this_structure_and_k_point_eV": 1.65, "nearest_and_most_shifted_atoms": {"columns": "atom, x, y and z (Å from the defect's middle), Bader charge (e), and initial-state shift (eV; B 1s, C 1s and Si 2p) from its own site in the perfect crystal, or for one of the defect's own atoms from its reference", "rows": ["B1 0.000 0.000 0.000 +0.70 +1.84", "C2 -0.004 -1.685 0.431 -2.77 +1.56", "C3 1.457 0.848 0.433 -2.77 +1.55", "C4 -1.462 0.848 0.428 -2.77 +1.55", "Si5 1.633 -0.939 1.150 +2.74 +1.07", "Si6 -1.641 -0.942 1.147 +2.74 +1.07", "Si7 -0.002 1.893 1.148 +2.74 +1.06", "Si8 1.464 0.851 -1.495 +2.73 +0.37", "Si9 -0.004 -1.692 -1.498 +2.73 +0.36", "Si10 -1.475 0.855 -1.499 +2.73 +0.36", "C11 1.574 -0.905 -2.136 -2.74 +0.12", "C12 -1.581 -0.905 -2.135 -2.74 +0.13", "C13 -0.004 1.826 -2.135 -2.74 +0.12", "C14 1.543 -0.888 2.985 -2.74 +0.58", "C15 -1.549 -0.889 2.982 -2.74 +0.58", "C16 -0.002 1.788 2.984 -2.74 +0.58", "Si17 -0.002 -3.549 1.080 +2.71 +0.86", "Si18 -3.080 1.782 1.079 +2.71 +0.86"]}, "references": {"B_Si(-1)": "One B lies on a 4-fold site of Si, with 4 C at 1.77 to 1.78 Å. The site of Si that holds B is of kind 2 of 2, which has 4 C at 1.89 to 1.90 Å in the perfect crystal."}, "primitive_cell_Å": ["3.0779 0.0000 0.0000", "-1.5390 2.6655 0.0000", "0.0000 0.0000 10.0772"], "supercell_matrix": [[0, 4, 0], [2, -1, -1], [-5, -2, 0]], "nearest_image_Å": 12.3}, "run_times": ["r²SCAN relaxation in VASP, with core levels and a triplet's single point, 2 runs (160 to 161 atoms): 277 to 758 s each on 16 vCPUs (AMD EPYC, Intel Xeon).", "r²SCAN relaxation of the perfect cell in VASP, with core levels and Bader charges (160 atoms): 369 s on 16 vCPUs (AMD EPYC).", "r²SCAN single point in VASP, and its Bader charges in critic2, 3 runs (160 to 161 atoms): 228 to 419 s each on 16 vCPUs (AMD EPYC).", "r²SCAN single points without a core hole and with each, in VASP, from a semilocal warm-up, 4 runs (160 to 161 atoms): 379 to 921 s each on 16 vCPUs (AMD EPYC, Intel Xeon).", "HSE06 single point without a core hole, in VASP, from a semilocal warm-up, 3 runs (160 to 161 atoms): 400 to 651 s each on 16 vCPUs (AMD EPYC).", "HSE06 single point with a core hole, in VASP, from a semilocal warm-up, 8 runs (160 to 161 atoms): 397 to 872 s each on 16 vCPUs (AMD EPYC).", "PBEsol single points without a core hole and with each, in VASP, from a semilocal warm-up, 4 runs (160 to 161 atoms): 191 to 626 s each on 16 vCPUs (AMD EPYC).", "PBEsol single point without a core hole, in VASP, from a semilocal warm-up (160 atoms): 72 s on 16 vCPUs (AMD EPYC)."]}